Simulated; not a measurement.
{"formula": "NaCa3Mg3FeSi8O24", "space_group": "P2", "property": "orbital make-up of the electronic states", "method": {"name": "r²SCAN+U (U = 2.5 eV on Fe), with Löwdin's projections of the states", "program": "our DFT code", "known_error": "In our tests on eleven compounds of Cr to Ni, VASP's U, which acts on other orbitals than our DFT code's, gave the d states 1 to 9 points more of the valence edge, in one made the lowest empty state another band's, and moved the d states' centre up by up to 0.4 eV and the anion's p down by up to 0.6 in the five where those were compared, while another choice of orbitals often changes a share by 10 to 60% of itself."}, "notes": ["Our DFT code projects the states on free atoms' orbitals, made orthogonal by Löwdin's method, and our own script averages over energy, so counts and shares are approximate.", "A shell's centre is the mean energy of the middle 80% of its filled states, over all its element's atoms, and its marks are the means around their 10% and 90% points. Its count includes its share of the bonds, so a formally empty shell has one too.", "What a shell has below the lowest energy that is counted, as in the 2s bands of N, O and F, is left out, so its count can be short.", "Energies are from the valence-band top, and states are counted down to −12 eV. A shell may have gaps between its marks, so its centre is a mean and needn't be a level. Weight in a distant band can pull a mark far out, and the centre too.", "The U lowers the filled states of the shell that it acts on and raises the empty ones, so these figures depend on its size.", "The shares of the highest filled and the lowest empty state are means over any states that are degenerate with them. Those within 0.3 eV can differ, since a flatter band nearby can outweigh that state.", "The rest of the states lies in shells that aren't named, such as most elements' outer s, or in no orbital, as between the atoms. Most metals' empty p shells aren't projected on, so their neighbours' counts and shares take in part of that weight.", "The empty d shell of Ca is projected on for the shares, and not for the counts.", "The d shell of Ca is wide enough to take in part of the neighbours' states, so its weight in the filled states can be too high.", "The remaining notes are on the crystal's structure and ground state.", "In our tests on oxides, the gap in r²SCAN with a U missed measured ones by 0.5 eV on average, and was about as often too wide as too narrow.", "r²SCAN+U can choose the wrong magnetic order, or give one to a crystal that really has none."], "caution": "The crystal's structure or ground state is in some doubt; see the notes after the results.", "structure": {"cell": {"a": 5.268, "b": 8.883, "c": 9.68, "beta": 105.13}, "sites": [["Na", "1a", 0, -0.0006, 0], ["Ca", "1b", 0, 0.8972, 0.5], ["Ca", "1c", 0.5, 0.394, 0], ["Ca", "1d", 0.5, 0.495, 0.5], ["Mg", "1a", 0, 0.6047, 0], ["Mg", "1b", 0, 0.2868, 0.5], ["Mg", "1d", 0.5, 0.1058, 0.5], ["Fe", "1c", 0.5, 0.7996, 0], ["Si", "2e", 0.1942, 0.288, 0.2118], ["Si", "2e", 0.1948, 0.605, 0.713], ["Si", "2e", 0.304, 0.1041, 0.7879], ["Si", "2e", 0.3075, 0.7913, 0.2863], ["O", "2e", 0.1019, 0.6809, 0.3488], ["O", "2e", 0.1017, 0.2126, 0.851], ["O", "2e", 0.2048, 0.4474, 0.1378], ["O", "2e", 0.2077, 0.4465, 0.6396], ["O", "2e", 0.2221, 0.1074, 0.6162], ["O", "2e", 0.232, 0.7801, 0.1144], ["O", "2e", 0.2765, 0.2838, 0.3839], ["O", "2e", 0.281, 0.6144, 0.8854], ["O", "2e", 0.2917, 0.9483, 0.3612], ["O", "2e", 0.2992, 0.9421, 0.8604], ["O", "2e", 0.3961, 0.7147, 0.6473], ["O", "2e", 0.4044, 0.1834, 0.1491]], "relaxed_in": "r²SCAN+U (U = 2.5 eV on Fe)", "starting_structure": "a calculated one from the Materials Project"}, "values": {"filled_shells": {"Fe 3d": {"electrons_per_atom": 5.6, "centre_eV": -5.51, "lower_mark_eV": -6.8, "upper_mark_eV": -1.6}, "Si 3p": {"electrons_per_atom": 0.9, "centre_eV": -4.47, "lower_mark_eV": -7.0, "upper_mark_eV": -1.8}, "O 2p": {"electrons_per_atom": 5.2, "centre_eV": -2.64, "lower_mark_eV": -5.9, "upper_mark_eV": -0.6}}, "shares_within_0.3_eV_of_the_valence_band_top_percent": {"O 2p": 91, "Fe 3d": 5, "Si 3p": 1, "Ca 3d": 1, "the rest": 2}, "shares_within_0.3_eV_of_the_conduction_band_bottom_percent": {"Fe 3d": 91, "O 2p": 7, "Si 3p": 1, "the rest": 1}, "shares_of_the_highest_filled_state_percent": {"O 2p": 91, "Fe 3d": 6, "Si 3p": 1, "the rest": 2}, "shares_of_the_lowest_empty_state_percent": {"Fe 3d": 92, "O 2p": 6, "Si 3p": 1, "the rest": 1}, "other_spins_edge_below_the_valence_band_top_eV": 0.15, "other_spins_edge_above_the_conduction_band_bottom_eV": 2.67, "top_and_bottom_have_opposite_spins": true}, "ground_state": {"method": "r²SCAN+U", "program": "our DFT code", "energy_above_hull_meV_per_atom": 0, "magnetic_order": "ferromagnetic", "kind_of_order_is_decided_in_this_method": false}, "notes_on_the_results": {"notes": ["The remaining notes are on the crystal's structure and ground state.", "The magnetic order is undecided, since the lowest states are too close to rank with confidence.", "The gap depends on the order: in r²SCAN+U and on the same k-points, another state, with opposed spins and no net moment, has a gap that is 0.09 eV wider."]}, "run_times": {"this_property": ["Our DFT code, r²SCAN+U single point with density of states, 2 runs (40 atoms, 45 k-points, 462-point k-mesh for the density of states, spin-polarised): 4.0 to 12 min each on 16 vCPUs.", "Of these, the runs added for the analysis of the shells (methods run: r²SCAN+U) used 3.2 vCPU-hours.", "Of these, the runs added for the analysis of the band edges (methods run: r²SCAN+U) used 63 vCPU-minutes.", "A calculation may also rest on runs that weren't added for it."]}}